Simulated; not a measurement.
{"property": "hyperfine couplings of a paramagnetic defect, as ESR and ENDOR would see them", "host": "anatase TiO₂", "formula": "TiO2", "defect": "Cr on a site of Ti", "symbol": "Cr_Ti", "charge": -1, "spin_S": "3/2", "method": "Every coupling is calculated by DFT, and not measured, in the plane-wave PAW program VASP 6.6.1 (a patched build), with the tensors as in Szász, Hornos, Marsman and Gali (Phys. Rev. B 88, 075202). Each is under its method's name: the screened hybrid HSE06; DD-PBE0, an unscreened hybrid with a share of 1/ε∞ = 0.166 of exact exchange (with ε∞ from r²SCAN in our DFT code); the meta-GGA r²SCAN; or the GGA PBEsol. With less exact exchange a trapped carrier tends to spread further. The cell has 162 sites, on r²SCAN's lattice from our DFT code, with the Γ point alone, a cutoff of 400 eV and the PAW files Cr_pv, O and Ti_sv. The starting structure and the spin came from an earlier search over sites, shapes and spins, in r²SCAN and HSE06 in our DFT code. HSE06 relaxed it at that spin, aiming at forces under 0.05 eV/Å. Each method was then made self-consistent at that one structure and spin, from HSE06's orbitals. The contact term includes VASP's perturbative term for the core's polarisation at Cr, O and Ti, which VASP finds with a GGA's potential in every method. No zero-field splitting is given, since this method can't give one for spins on heavier atoms or on separate anions. The calculation is scalar-relativistic, with no spin–orbit coupling, and so has no g shift and no orbital term. It has no vibrations either. Nuclear spins, moments and abundances are from EasySpin's table, after Stone (IAEA INDC(NDS)-0658 and 0650).", "lab_check": "For transition-metal guests' own nuclei, the method missed its check against 28 measured couplings: HSE06's median error in a coupling's size was 39%, with 8 within 30%. DD-PBE0's was 39%, r²SCAN's 51% and PBEsol's 48%. Even the 16 d³ and d⁵ ions of V to Fe, which have little orbital moment, were all too small in size in HSE06, by 30 to 57%. The 5 d⁷ and d⁸ ions of Co, Ni and Cu, whose orbital term is left out, were all too large, by 15 to 216%. For nuclei other than transition-metal guests' own, the method passed its check against 73 measured couplings of 45 centres: HSE06's median error in a coupling's size was 7%, with 65 within 30%. DD-PBE0's was 7%, r²SCAN's 10% and PBEsol's 19%. HSE06's median error in 16 measured quadrupole couplings' sizes was 8%, and 58 of 71 centres had the point group of their source's model. Signs weren't checked, and many of the measured values were read from abstracts or from others' tables. Another 8 measured centres have no finished calculation.", "known_error": "In tests in HSE06 on a few centres, the largest coupling of the atom with the most spin changed by up to 7% in a cell twice as large (5 centres, in SiC, AlN, Si₃N₄ and HfO₂), by up to 3% with a higher cutoff and finer grids (9 centres), and by under 1% when relaxed further (10). In the first two of those tests, weaker couplings changed by up to 11% and 6%. All of those were at the Γ point. For five more centres in smaller cells of InGaZnO₄, In₂O₃ and ZnO, three of them at a mean-value point, the higher cutoff and finer grids changed none by over 4%. In narrower gaps the spin reaches further, and the errors are larger: for Se⁺ in Si, in PBEsol, 512 sites on a mesh changed the nearest Si's coupling by about 20%, and a weaker one by over a factor of two. Each PAW file was tested on a few small radicals or free ions, against all-electron X2C in PySCF in the same functional, with the coupling's operator by our own code. Each isotope below has VASP's error in a for the worst test with s-like spin, and for the worst with pure p or d spin, whose a comes from polarisation alone, where there was such a test. Those errors are percentages of the all-electron HSE06 value, and a positive one lies on the side away from zero. With p or d spin, much of r²SCAN's and PBEsol's difference from HSE06 in a is this error in the core's treatment, so b and the atoms' spins compare the functionals more fairly. The field gradients weren't tested in that way. Quadrupole couplings of B, Zn, Ga, Ge and In may be somewhat off. Searching 47 defects again, with three times the random moves, found a state that was over 0.1 eV lower at 5 of their 154 stable charges (3%), all in oxides.", "definitions": "Couplings are for H = S·A·I, with the state's whole spin S, and include the sign of the isotope's magnetic moment. The isotropic part a is the contact term. The axial part b is half of the dipolar principal value of largest size, so an axial tensor has a + 2b along its axis and a − b across it. At g = 2, 28.0 MHz splits a line by 1 mT. Vzz is the electric field gradient's principal value of largest size, and η is |Vxx − Vyy|/|Vzz|. In the methods other than HSE06, b and Vzz are from the principal values whose axes lie nearest to HSE06's. An atom's spin is the net spin, in electrons, of all the space that is nearer to it than to any other atom, so a vacancy's is shared among its neighbours. The parts by angular momentum are those within its PAW sphere, which misses much of a diffuse orbital and can take in some of a neighbour's. Places are in Å from the defect's middle. They and the axes are in the Cartesian frame of the primitive cell below. A small v is a vacancy.", "notes": ["Spin lies in the d shell of Cr. Except in high-spin d⁵ and octahedral d³, the missing orbital term can change its couplings by up to a factor of three, or even their sign."], "structure_in_HSE06": {"in_words": "One Cr lies on a 6-fold site of Ti, with 6 O at 1.97 to 1.98 Å.", "atoms_as_element_x_y_z_spin": ["Cr 0.00 0.00 0.00 2.80", "O -1.93 0.00 0.41 0.02", "O 0.00 -1.93 -0.41 0.02", "O 0.00 1.93 -0.41 0.02", "O 1.93 0.00 0.41 0.02", "O 0.00 0.00 -1.98 0.02", "O 0.00 0.00 1.98 0.02"]}, "spin_on_all_atoms_by_element": {"HSE06": {"Cr": 2.8, "O": 0.12, "Ti": 0.08}, "DD-PBE0": {"Cr": 2.76, "O": 0.13, "Ti": 0.11}, "r²SCAN": {"Cr": 2.72, "O": 0.13, "Ti": 0.15}, "PBEsol": {"Cr": 2.61, "O": 0.14, "Ti": 0.25}}, "isotopes": {"⁵³Cr": {"I": "3/2", "γ/2π_MHz/T": -2.411, "Q_barn": -0.15, "natural_abundance_percent": 9.501, "tests_on_radicals": {"with pure d spin": {"all_electron_a_in_HSE06_MHz": 62.9, "VASP's_error_percent": {"HSE06": 1, "r²SCAN": 27, "PBEsol": 7}}}}, "¹⁷O": {"I": "5/2", "γ/2π_MHz/T": -5.774, "Q_barn": -0.0256, "natural_abundance_percent": 0.038, "tests_on_radicals": {"with s-like spin": {"all_electron_a_in_HSE06_MHz": -275, "VASP's_error_percent": {"HSE06": 3, "r²SCAN": 15, "PBEsol": 6}}, "with pure p spin": {"all_electron_a_in_HSE06_MHz": -58.8, "VASP's_error_percent": {"HSE06": 5, "r²SCAN": 69, "PBEsol": 19}}, "VASP's_error_in_b_in_HSE06_percent": 2}}, "⁴⁷Ti": {"I": "5/2", "γ/2π_MHz/T": -2.404, "Q_barn": 0.302, "natural_abundance_percent": 7.44, "tests_on_radicals": {"with pure d spin": {"all_electron_a_in_HSE06_MHz": 54.8, "VASP's_error_percent": {"HSE06": 21, "r²SCAN": -7}}, "with s-like spin": {"all_electron_a_in_HSE06_MHz": -40.1, "VASP's_error_percent": {"HSE06": -18, "r²SCAN": 28, "PBEsol": -20}}, "VASP's_error_in_b_in_HSE06_percent": 6}}}, "about_the_shells": "No symmetry was imposed on the runs. The approximate point group has those of the crystal's operations that keep the nearby atoms within 0.07 Å (0.2 Å in a flexible network, if its bonds match), and the main spins and their couplings within 15%, in HSE06 or on a mesh if one was run. Spins and tensors are averaged over it, since the supercell and its k-point often have less symmetry than the defect. Where they split like nuclei by more than that, the group found is too low. A shell is the nuclei of one element that lie about as far from the defect's middle and whose principal values match within about 5% of the largest, by symmetry or by chance. Its values are their mean, and its place, neighbours and axis are those of one of them. Only the defect's own atoms, those with the most spin and the most strongly coupled are given, and none that lies nearly as close to the defect's image in the next cell. The values are for one frozen structure, whose spin can be gathered on fewer atoms than ESR finds. A real centre that hops or tunnels between like distortions shows their average, and one on another of the host's sites may differ.", "approximate_point_group": "D2d", "shells": [{"nucleus": "⁵³Cr", "count": 1, "role": "the defect's own and the one with the most spin in HSE06", "place_Å": "0.00 0.00 0.00", "neighbours": "6 O at 1.97 to 1.98 Å", "spin_on_each_atom": {"HSE06": 2.799, "DD-PBE0": 2.764, "r²SCAN": 2.723, "PBEsol": 2.611}, "spin_in_its_sphere_in_HSE06": {"s": 0.02, "p": 0.027, "d": 2.775}, "isotropic_a_MHz": {"HSE06": 31.8, "DD-PBE0": 30.7, "r²SCAN": 28.9, "PBEsol": 27.4}, "core's_part_of_a_in_HSE06_MHz": 54.1, "axial_b_MHz": {"HSE06": -0.09, "DD-PBE0": -0.15, "r²SCAN": -0.23, "PBEsol": -0.7}, "principal_values_in_HSE06_MHz": [31.9, 31.9, 31.6], "quadrupole_coupling_eQVzz/h_MHz": {"HSE06": 3.21, "DD-PBE0": 3.45, "r²SCAN": 3.72, "PBEsol": 5.7}, "η_in_HSE06": 0.0}, {"nucleus": "¹⁷O", "count": 2, "place_Å": "0.00 0.00 -1.98", "from_the_nearest_atom_with_the_most_spin_Å": 1.98, "neighbours": "2 Ti at 1.90 to 1.91 Å and 1 Cr at 1.98 Å", "spin_on_each_atom": {"HSE06": 0.016, "DD-PBE0": 0.017, "r²SCAN": 0.019, "PBEsol": 0.018}, "spin_in_its_sphere_in_HSE06": {"s": -0.001, "p": -0.001}, "isotropic_a_MHz": {"HSE06": 1.61, "DD-PBE0": 1.46, "r²SCAN": 0.07, "PBEsol": 1.6}, "core's_part_of_a_in_HSE06_MHz": 0.08, "axial_b_MHz": {"HSE06": 1.26, "DD-PBE0": 1.25, "r²SCAN": 1.04, "PBEsol": 1.31}, "principal_values_in_HSE06_MHz": [4.13, 1.41, -0.7], "quadrupole_coupling_eQVzz/h_MHz": {"HSE06": 2.02, "DD-PBE0": 1.88, "r²SCAN": 1.72, "PBEsol": 1.54}, "η_in_HSE06": 0.09}, {"nucleus": "¹⁷O", "count": 4, "place_Å": "0.00 -1.93 -0.41", "from_the_nearest_atom_with_the_most_spin_Å": 1.97, "neighbours": "2 Ti at 1.87 to 1.95 Å and 1 Cr at 1.97 Å", "spin_on_each_atom": {"HSE06": 0.02, "DD-PBE0": 0.021, "r²SCAN": 0.021, "PBEsol": 0.021}, "spin_in_its_sphere_in_HSE06": {"s": -0.001, "p": -0.002}, "isotropic_a_MHz": {"HSE06": 1.97, "DD-PBE0": 1.71, "r²SCAN": -0.01, "PBEsol": 1.74}, "core's_part_of_a_in_HSE06_MHz": 0.03, "axial_b_MHz": {"HSE06": 0.92, "DD-PBE0": 0.91, "r²SCAN": 0.81, "PBEsol": 0.95}, "principal_values_in_HSE06_MHz": [3.81, 1.51, 0.58], "axis_of_b_in_HSE06": "0.00 0.70 0.71", "quadrupole_coupling_eQVzz/h_MHz": {"HSE06": -1.69, "DD-PBE0": -1.69, "r²SCAN": -1.61, "PBEsol": -1.74}, "η_in_HSE06": 0.42}, {"nucleus": "⁴⁷Ti", "count": 4, "place_Å": "0.00 -1.87 -2.36", "from_the_nearest_atom_with_the_most_spin_Å": 3.01, "neighbours": "6 O at 1.90 to 2.01 Å", "spin_on_each_atom": {"HSE06": 0.007, "DD-PBE0": 0.01, "r²SCAN": 0.013, "PBEsol": 0.019}, "spin_in_its_sphere_in_HSE06": {"s": 0.001, "d": 0.007}, "isotropic_a_MHz": {"HSE06": -1.07, "DD-PBE0": -1.1, "r²SCAN": -1.27, "PBEsol": -1.18}, "core's_part_of_a_in_HSE06_MHz": 0.14, "axial_b_MHz": {"HSE06": -0.18, "DD-PBE0": -0.18, "r²SCAN": -0.17, "PBEsol": -0.16}, "principal_values_in_HSE06_MHz": [-1.43, -1.0, -0.77], "axis_of_b_in_HSE06": "0.00 0.65 0.76", "quadrupole_coupling_eQVzz/h_MHz": {"HSE06": -6.57, "DD-PBE0": -6.52, "r²SCAN": -6.55, "PBEsol": -6.53}, "η_in_HSE06": 0.48}], "agreement_between_methods": {"about": "Each is against HSE06. The overlap is 1 − Σ|s − s′|/Σ(|s| + |s′|) over all atoms, and is 1 where their spins are the same. The counts and the mean are over the shells above that have a principal value of 5 MHz or more in HSE06, and the mean is of the changes' sizes, in the principal value whose axis lies nearest to that of HSE06's largest.", "DD-PBE0": {"overlap_of_the_atoms'_spins": 0.99, "shells_with_the_same_sign_of_a": "1 of 1", "mean_change_in_the_largest_principal_value_percent": 3}, "r²SCAN": {"overlap_of_the_atoms'_spins": 0.97, "shells_with_the_same_sign_of_a": "1 of 1", "mean_change_in_the_largest_principal_value_percent": 9}, "PBEsol": {"overlap_of_the_atoms'_spins": 0.94, "shells_with_the_same_sign_of_a": "1 of 1", "mean_change_in_the_largest_principal_value_percent": 12}}, "host_crystal": {"space_group": "I4_1/amd", "primitive_cell_Å": ["-3.7775 0.0000 0.0000", "0.0000 -3.7775 0.0000", "1.8888 1.8888 4.7904"], "supercell_matrix": [[2, -1, 2], [1, -2, -2], [4, 1, 1]], "nearest_image_Å": 12.8}, "run_times": ["a rough start in PBEsol or PBEsol+U, an HSE06 relaxation, and the couplings in HSE06 and then in the three other methods, in VASP (162 atoms): 9,181 s on 16 vCPUs (AMD EPYC)."]}